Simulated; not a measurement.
{"formula": "BiCuO2", "space_group": "P2_1/m", "property": "shifts of the vibrations at Γ with pressure", "method": {"name": "harmonic modes at Γ, from force constants by displacements in r²SCAN+rVV10, in cells with 2% less and more volume, with the shape and atoms relaxed", "program": "The DFT code, with our own scripts for the modes and their slopes", "known_error": "In our tests on 14 insulators without moments, half of 62 measured slopes, all under 10 cm⁻¹ per GPa, were met within 0.4, and nine in ten within 1.1."}, "notes": ["A Grüneisen parameter is −d ln ν/d ln V, and a slope is that times the frequency over the bulk modulus, both at zero pressure and 0 K.", "In our tests, two codes' Grüneisen parameters differed by up to 0.15 for lines above 170 cm⁻¹, and mostly by up to 0.4 for those from 90 to 150, and none under 90 was compared. For a line near 90 cm⁻¹ that pressure softens fast, they were −5.9 and −4.4.", "Polar modes are taken at their transverse frequencies.", "The cell's angles change too, so the axes' changes needn't add up to the volume's.", "The vibrations are calculated without spin–orbit coupling, which can shift them with such heavy atoms.", "The remaining notes are on the crystal's structure and ground state.", "r²SCAN binds monovalent Cu in oxides too weakly against divalent Cu and the metal, by about 0.1 eV for each Cu atom in our test against measurement. So it makes Cu₂O unstable against CuO and Cu, though the real one is stable.", "r²SCAN+rVV10 puts Cu's and Ag's filled d levels too high, so such a compound's gap is typically 0.8 to 1.5 eV too narrow, and can close."], "caution": "The crystal's structure or ground state is in some doubt; see the notes after the results.", "structure": {"cell": {"a": 6.019, "b": 3.559, "c": 6.624, "beta": 117.71}, "sites": [["Bi", "2e", 0.0864, 0.25, 0.2723], ["Cu", "2e", 0.4667, 0.25, 0.8393], ["O", "2e", 0.1248, 0.25, 0.6964], ["O", "2e", 0.7994, 0.25, 0.9205]], "relaxed_in": "r²SCAN+rVV10", "starting_structure": "a calculated one from the Materials Project"}, "values": {"highest_mode_slope_cm-1_per_GPa": 5.7, "highest_mode_gruneisen_parameter": 0.46, "least_gruneisen_parameter_of_modes_from_50_cm-1": -0.68, "modes": [{"frequency_cm-1": 62, "symmetry": "Bg", "allowed_in": "Raman", "gruneisen_parameter": 2.4, "slope_cm-1_per_GPa": 2.8, "kinetic_energy_and_motion": "Bi 99%"}, {"frequency_cm-1": 83, "symmetry": "Au", "allowed_in": "infrared", "gruneisen_parameter": 1.9, "slope_cm-1_per_GPa": 3.0, "kinetic_energy_and_motion": "Cu 64%, Bi 29%; shifts CuO₂ groups"}, {"frequency_cm-1": 91, "symmetry": "Bu", "allowed_in": "infrared", "gruneisen_parameter": 1.0, "slope_cm-1_per_GPa": 1.7, "kinetic_energy_and_motion": "Cu 64%, Bi 29%; shifts CuO₂ groups"}, {"frequency_cm-1": 92, "symmetry": "Ag", "allowed_in": "Raman", "gruneisen_parameter": 1.6, "slope_cm-1_per_GPa": 2.8, "kinetic_energy_and_motion": "Bi 74%, Cu 21%"}, {"frequency_cm-1": 126, "symmetry": "Bg", "allowed_in": "Raman", "gruneisen_parameter": 2.1, "slope_cm-1_per_GPa": 5.1, "kinetic_energy_and_motion": "Cu 97%; shifts CuO₂ groups"}, {"frequency_cm-1": 133, "symmetry": "Ag", "allowed_in": "Raman", "gruneisen_parameter": 1.7, "slope_cm-1_per_GPa": 4.3, "kinetic_energy_and_motion": "Cu 79%, Bi 20%; shifts CuO₂ groups"}, {"frequency_cm-1": 139, "symmetry": "Ag", "allowed_in": "Raman", "gruneisen_parameter": 0.9, "slope_cm-1_per_GPa": 2.4, "kinetic_energy_and_motion": "Bi 86%"}, {"frequency_cm-1": 173, "symmetry": "Ag", "allowed_in": "Raman", "gruneisen_parameter": 1.27, "slope_cm-1_per_GPa": 4.2, "kinetic_energy_and_motion": "Cu 54%, O 34%; shifts CuO₂ groups"}, {"frequency_cm-1": 223, "symmetry": "Bu", "allowed_in": "infrared", "gruneisen_parameter": -0.68, "slope_cm-1_per_GPa": -2.9, "kinetic_energy_and_motion": "O 77%, Cu 19%; bends CuO₂ groups"}, {"frequency_cm-1": 229, "symmetry": "Bu", "allowed_in": "infrared", "gruneisen_parameter": 0.69, "slope_cm-1_per_GPa": 3.0, "kinetic_energy_and_motion": "Cu 49%, Bi 26%, O 25%; shifts CuO₂ groups"}, {"frequency_cm-1": 232, "symmetry": "Au", "allowed_in": "infrared", "gruneisen_parameter": 0.72, "slope_cm-1_per_GPa": 3.1, "kinetic_energy_and_motion": "O 84%; turns CuO₂ groups"}, {"frequency_cm-1": 308, "symmetry": "Bg", "allowed_in": "Raman", "gruneisen_parameter": 0.96, "slope_cm-1_per_GPa": 5.6, "kinetic_energy_and_motion": "O 98%; turns CuO₂ groups"}, {"frequency_cm-1": 319, "symmetry": "Ag", "allowed_in": "Raman", "gruneisen_parameter": 0.84, "slope_cm-1_per_GPa": 5.1, "kinetic_energy_and_motion": "O 84%; turns CuO₂ groups"}, {"frequency_cm-1": 348, "symmetry": "Au", "allowed_in": "infrared", "gruneisen_parameter": 0.78, "slope_cm-1_per_GPa": 5.1, "kinetic_energy_and_motion": "O 99%; turns CuO₂ groups"}, {"frequency_cm-1": 376, "symmetry": "Bg", "allowed_in": "Raman", "gruneisen_parameter": 1.4, "slope_cm-1_per_GPa": 10.0, "kinetic_energy_and_motion": "O 98%; turns CuO₂ groups"}, {"frequency_cm-1": 407, "symmetry": "Ag", "allowed_in": "Raman", "gruneisen_parameter": 0.56, "slope_cm-1_per_GPa": 4.3, "kinetic_energy_and_motion": "O 93%; bends CuO₂ groups"}, {"frequency_cm-1": 449, "symmetry": "Bu", "allowed_in": "infrared", "gruneisen_parameter": 0.23, "slope_cm-1_per_GPa": 2.0, "kinetic_energy_and_motion": "O 91%; turns CuO₂ groups"}, {"frequency_cm-1": 558, "symmetry": "Bu", "allowed_in": "infrared", "gruneisen_parameter": 0.38, "slope_cm-1_per_GPa": 4.0, "kinetic_energy_and_motion": "O 99%; stretches Cu–O symmetrically"}, {"frequency_cm-1": 605, "symmetry": "Ag", "allowed_in": "Raman", "gruneisen_parameter": 0.3, "slope_cm-1_per_GPa": 3.5, "kinetic_energy_and_motion": "O 92%; stretches Cu–O"}, {"frequency_cm-1": 636, "symmetry": "Bu", "allowed_in": "infrared", "gruneisen_parameter": 0.44, "slope_cm-1_per_GPa": 5.3, "kinetic_energy_and_motion": "O 79%, Cu 20%; stretches Cu–O antisymmetrically"}, {"frequency_cm-1": 648, "symmetry": "Ag", "allowed_in": "Raman", "gruneisen_parameter": 0.46, "slope_cm-1_per_GPa": 5.7, "kinetic_energy_and_motion": "O 86%; stretches Cu–O"}], "bulk_modulus_GPa": 53, "percent_change_of_axes_for_1_percent_of_volume": {"a": 0.22, "b": 0.16, "c": 0.41}}, "ground_state": {"method": "r²SCAN+rVV10", "program": "dft", "energy_above_hull_meV_per_atom": 63, "magnetic_order": "none"}, "notes_on_the_results": {"notes": ["A separate calculation of its harmonic spectrum, by frozen waves, found no imaginary mode at its own wavevectors.", "The remaining notes are on the crystal's structure and ground state.", "Learned potentials relaxed some other structures of this formula and put them higher, and DFT didn't calculate them, so one may still be lower."]}, "run_times": {"this_property": ["r²SCAN+rVV10 relaxation in a fixed cell, 7 runs (8 atoms, 288 k-points): from 8 s (1 step) to 18 s (6 steps) on 16 vCPUs (AMD EPYC), summing to 85 s.", "r²SCAN+rVV10 finite-difference Γ-point phonons with their ground state (8 atoms, 180 k-points): 49 s on 16 vCPUs (AMD EPYC).", "r²SCAN+rVV10 finite-difference Γ-point phonons with their ground state, 2 runs (8 atoms, 180 k-points): 31 to 53 s each on 16 vCPUs (AMD EPYC).", "Together these used 58 vCPU-minutes."]}}